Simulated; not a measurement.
{"formula": "Ca2PtSnO6", "space_group": "P2_1/c", "property": "band gap", "method": {"name": "HSE06, without phonons or spin–orbit coupling, but for the values that name the coupling", "program": "dft", "known_error": "We have no test on such crystals, and in our tests on nine compounds of Pd, Pt or Ir without moments, none an oxide, fluoride or chloride, HSE06 missed the measured gap by 0.3 eV on average, either way."}, "notes": ["If this gap lies between the filled and the empty d levels of Pt, excitations within that shell can absorb light far below it.", "The change that spin–orbit coupling makes to the gap is from HSE06 made self-consistent with it.", "Coordinates of k are in the reciprocal axes of the conventional cell."], "structure": {"cell": {"a": 5.456, "b": 5.64, "c": 9.451, "beta": 124.56}, "sites": [["Ca", "4e", 0.2319, 0.0589, 0.7487], ["Pt", "2a", 0, 0, 0], ["Sn", "2d", 0.5, 0, 0.5], ["O", "4e", 0.1398, 0.2014, 0.4462], ["O", "4e", 0.245, 0.6999, 0.4441], ["O", "4e", 0.3537, 0.0382, 0.2471]], "relaxed_in": "r²SCAN", "starting_structure": "a calculated one from the Alexandria database"}, "values": {"band_gap_eV": 2.76, "gap_type": "direct", "valence_top_at": "zone-boundary point k = (0.5, 0.5, −0.5)", "conduction_bottom_at": "zone-boundary point k = (0.5, 0.5, −0.5)", "least_direct_gap_eV": 2.76, "band_gap_with_spin_orbit_eV": 2.7, "least_direct_gap_with_spin_orbit_eV": 2.7}, "ground_state": {"method": "r²SCAN", "program": "dft", "energy_above_hull_meV_per_atom": 37, "band_gap_eV": 1.62, "band_gap_with_spin_orbit_eV": 1.53, "magnetic_order": "none"}, "run_times": {"this_property": ["HSE06 single point with band energies, 2 runs (20 atoms): 13 s (18 k-points, bands at 1 k-point) and 25 s (40 k-points, bands at 4 k-points) on 16 vCPUs (AMD EPYC).", "HSE06+SOC single point with band energies (20 atoms, 18 k-points, bands at 1 k-point): 2.0 min on 16 vCPUs (AMD EPYC).", "Together these used 42 vCPU-minutes."]}}